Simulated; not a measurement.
{"formula": "Li3CeSb2", "space_group": "P-3m1", "property": "lattice thermal conductivity", "of": {"temperature_K": 600}, "method": {"name": "the phonons' Boltzmann equation with three-phonon, four-phonon and isotope scattering but none by spins, and wave-like tunnelling between branches, on forces from r²SCAN", "program": "The DFT code, phono3py 4.13 and FourPhonon 1.3, with our own scripts for the force constants", "known_error": "In our test of r²SCAN near 300 K on 7 crystals with such strongly damped phonons, it was typically a factor of 1.4 from the measured value, and mostly too low. None of those was a metal or a magnet, or held hydrogen."}, "notes": ["The crystal is taken as perfectly ordered, and any mixing of its elements on one kind of site, as in a solid solution, would usually lower the conductivity, and greatly if their masses differ widely.", "The conductivity is a mean over directions, for the perfect lattice as it is at 0 K, whether or not that survives to this temperature.", "The strongest bonds set the cubic forces' share, which says little of a loosely held atom.", "The carriers' medians are weighted by the heat that each mode carries, and that of the free path needn't be the product of the other two. These medians follow whichever modes still carry the heat, so more scattering can raise them.", "Branches are counted from the lowest at each wavevector.", "The phonons' mesh has 2,025 wavevectors, and a listed mode's share of the heat is that of all its equivalent wavevectors together. The modes nearest Γ also stand for the longer waves that the mesh misses, so their shares, and those of the lowest frequencies, depend on the mesh. The four-phonon rates are sampled at random, so the lifetime and share of a mode that is scattered mostly that way can be far off.", "Tunnelling between branches is in the conductivity, and is left out of the shares of the heat and of the medians.", "The heat capacity and the diffusivity too are the vibrations' alone.", "Wavevectors q are in the reciprocal axes of the conventional cell.", "The values leave out spin–orbit coupling.", "The remaining notes are on the crystal's structure and ground state.", "r²SCAN leaves the 4f electron of trivalent Ce at the Fermi level, which can make an insulator a metal. A partly filled 4f shell has several states in r²SCAN, and a calculation can end in one that is up to 0.1 eV per atom above the lowest.", "In our tests on intermetallic compounds and pnictides of trivalent Ce, HSE06 narrowed the gap in over a third, and widened it in most others. So the gap in r²SCAN can be too wide as well as too narrow.", "r²SCAN can choose the wrong magnetic order, or give one to a crystal that really has none."], "caution": "Some of these results are doubtful; see the notes after them.", "values": {"conductivity_W_per_m_K": 2.1, "conductivity_by_axis_W_per_m_K": {"a": 2.2, "b": 2.2, "c": 1.9}, "isotopically_pure_conductivity_W_per_m_K": 2.1, "conductivity_in_100_nm_grains_W_per_m_K": 1.7, "conductivity_by_axis_within_one_100_nm_grain_W_per_m_K": {"a": 1.8, "b": 1.8, "c": 1.4}, "frequency_below_which_heat_is_carried_in_100_nm_grains_cm-1": {"50%": 51, "90%": 95}, "percent_of_heat_by_the_lowest_three_branches_in_100_nm_grains": 86, "lattice_thermal_diffusivity_mm2_per_s": 1.2, "isochoric_heat_capacity_MJ_per_m3_K": 1.77, "heat_carriers": {"median_free_path_nm": 23, "median_speed_km_per_s": 2.4, "median_lifetime_ps": 10, "percent_of_heat_capacity_that_carries_half_the_heat": 1.3}, "frequency_below_which_heat_is_carried_cm-1": {"50%": 46, "90%": 86}, "percent_of_heat_by_frequency_cm-1": {"0 to 20": 6, "20 to 40": 27, "40 to 60": 39, "60 to 80": 16, "80 to 100": 5, "100 to 120": 4, "over 120": 3}, "percent_of_heat_by_branch": {"1": 31, "2": 31, "3": 28, "4": 2, "5": 2, "6": 1, "7 to 18": 5}, "modes_that_carry_the_most_heat": [{"branch": 2, "at": "q = (0, 1/15, 1/9)", "equivalent_wavevectors": 6, "frequency_cm-1": 19, "speed_km_per_s": 2.7, "lifetime_ps": 48, "percent_of_heat": 2.5}, {"branch": 3, "at": "q = (0, 0, 1/9)", "equivalent_wavevectors": 2, "frequency_cm-1": 21, "speed_km_per_s": 4.1, "lifetime_ps": 53, "percent_of_heat": 2.4}, {"branch": 3, "at": "q = (1/15, 1/15, 1/9)", "equivalent_wavevectors": 12, "frequency_cm-1": 44, "speed_km_per_s": 3.8, "lifetime_ps": 13, "percent_of_heat": 2.2}, {"branch": 3, "at": "q = (1/15, 0, 0)", "equivalent_wavevectors": 6, "frequency_cm-1": 24, "speed_km_per_s": 4.3, "lifetime_ps": 12, "percent_of_heat": 1.9}, {"branch": 3, "at": "q = (1/15, 1/15, 0)", "equivalent_wavevectors": 6, "frequency_cm-1": 39, "speed_km_per_s": 3.8, "lifetime_ps": 18, "percent_of_heat": 1.7}, {"branch": 1, "at": "q = (1/15, 0, 1/9)", "equivalent_wavevectors": 6, "frequency_cm-1": 20, "speed_km_per_s": 3.0, "lifetime_ps": 26, "percent_of_heat": 1.6}, {"branch": 3, "at": "q = (1/15, 0, 1/9)", "equivalent_wavevectors": 6, "frequency_cm-1": 27, "speed_km_per_s": 3.7, "lifetime_ps": 16, "percent_of_heat": 1.6}, {"branch": 2, "at": "q = (1/15, 1/15, 1/9)", "equivalent_wavevectors": 12, "frequency_cm-1": 30, "speed_km_per_s": 3.0, "lifetime_ps": 14, "percent_of_heat": 1.5}], "heat_capacity_weighted_anharmonic_linewidth_percent_of_frequency": 6.7, "that_linewidth_without_four_phonon_scattering_percent": 2.9, "cubic_forces_at_classical_thermal_displacements_percent_of_harmonic": 28, "four_phonon_percent_of_heat_carrying_phonons_scattering": 27, "tunnelling_percent_of_conductivity": 8}, "structure": {"cell": {"a": 4.619, "c": 7.419}, "sites": [["Li", "1a", 0, 0, 0], ["Li", "2d", "1/3", "2/3", 0.1426], ["Ce", "1b", 0, 0, 0.5], ["Sb", "2d", "1/3", "2/3", 0.7562]], "relaxed_in": "r²SCAN", "starting_structure": "a calculated one from the Materials Project"}, "ground_state": {"method": "r²SCAN", "program": "dft", "energy_above_hull_meV_per_atom": 0, "magnetic_order": "antiferromagnetic"}, "notes_on_the_results": {"notes": ["The force constants were fitted to the forces in 62 randomly displaced supercells, without the long-range forces of Born charges, which couldn't be calculated.", "The forces are those of the antiferromagnetic state that was calculated, at 0 K. Its spins then have less symmetry than the crystal, so the fit averages the force constants over their domains, and misses the harmonic forces by 1.9%. Heat that the spins carry is left out, and so is their scattering of phonons. That scattering would lower the lattice's part, above all where the spins are disordered. In our test at 300 K, MnF₂, MnO and MnTe, and NiO and Fe₂O₃ with a U, came out at 0.7 to 1.4 times their measured conductivities, but Cr₂O₃ at 3.4 times.", "The conductivity would be 40% higher without four-phonon scattering, and 2% higher in the relaxation-time approximation.", "Our own correction for the longest sound waves, which phono3py's mesh samples poorly, gives 7% of the conductivity.", "The grains' walls are taken to scatter every phonon. The conductivity in grains includes 0.16 W/(m K) of tunnelling, which was calculated again with the walls' scattering added to the modes' widths. The values by axis within one grain include tunnelling.", "Tunnelling isn't calculated again for the mean values without four-phonon scattering and with one isotope of each element, but is held at 0.16 W/(m K).", "By the fitted force constants, the lowest optical mode at Γ is 88 cm⁻¹, moving the atoms mostly perpendicular to c, with 97% of its kinetic energy on Sb; and the lowest mode of the waves that double the cell, at A, is 43 cm⁻¹, moving the atoms mostly perpendicular to c, with 53% of its kinetic energy on Sb and 45% on Ce. A mode can be low because its atoms are heavy, so these shares needn't show which atom is held most loosely.", "At 600 K its phonons are strongly damped. Heat then also shifts their frequencies, which is left out, and can change the value by a third or more.", "A separate calculation of its harmonic spectrum, by frozen waves, found no imaginary mode at its own wavevectors."]}, "run_times": {"this_property": ["Drawing of randomly displaced supercells: 1 s on 4 vCPUs (AMD EPYC).", "r²SCAN single point, 66 runs (spin-polarised): from 17 s (36 atoms, 8 k-points) to 1.7 min (60 atoms, 2×2×2 k-mesh) on 16 vCPUs (AMD EPYC), summing to 48 min.", "PBEsol+U single point, 4 runs (12 atoms, spin-polarised): from 10 s (24 k-points, light settings) to 4.5 min (36 k-points) on 4 vCPUs (AMD EPYC), summing to 6.5 min.", "PBEsol+U single point (12 atoms, 320 k-points, spin-polarised): 32 s on 16 vCPUs (AMD EPYC).", "PBEsol+U search for the lowest filling of the orbitals, 2 runs (12 atoms, 8 k-points, spin-polarised, light settings): 12 to 60 s each on 4 vCPUs (AMD EPYC).", "PBEsol+U relaxation (12 atoms, 144 k-points, spin-polarised, 6 steps): 58 s on 16 vCPUs (AMD EPYC).", "PBEsol+U single point with band energies, 2 runs (12 atoms, 320 k-points, spin-polarised): 27 s (bands at 34 k-points) and 42 s (bands at 252 k-points) on 16 vCPUs (AMD EPYC).", "phono3py and FourPhonon, phonon Boltzmann transport with three-phonon scattering and randomly sampled four-phonon processes, after a fit of force constants to given forces (6 atoms, 2,025 three-phonon q-points): 3.6 min on 16 vCPUs (AMD EPYC).", "Together these used 15 vCPU-hours."]}}